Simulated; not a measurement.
{"formula": "Ga2TiO5", "space_group": "Cmcm", "property": "phonon spectrum", "method": {"name": "harmonic phonons by finite displacements in r²SCAN", "program": "Our DFT code for the forces and phonopy 4.13 for the interpolation, with our own scripts for the force constants and sums", "known_error": "In our tests of r²SCAN, 11 of 136 crystals with a measured structure had an imaginary mode, and in 7 crystals whose lowest mode was at 20i to 73i cm⁻¹, VASP's lay within 9 cm⁻¹ of it."}, "notes": ["The force constants are from frozen waves at 6 distinct wavevectors, on a superlattice that is at least 7 Å across.", "The LO–TO splitting is from Born charges and ε∞ found by perturbation theory in our DFT code with r²SCAN.", "The optical frequencies at Γ are without the shift of the longitudinal modes.", "The zone's boundary is listed only where a wave doubles the cell.", "A negative frequency is an imaginary one.", "Wavevectors q are in the reciprocal axes of the conventional cell. After ≡ comes the shortest equivalent one.", "The remaining notes are on the crystal's structure and ground state.", "In a wide-gap oxide of Ti, V, Nb, Ta, Mo or W, the gap in r²SCAN is typically 0 to 15% below the measured edge of absorption, by our tests."], "caution": "Some of these results are doubtful; see the notes after them.", "structure": {"cell": {"a": 3.618, "b": 9.808, "c": 9.999}, "sites": [["Ga", "8f", 0, 0.1375, 0.0577], ["Ti", "4c", 0, 0.8217, 0.25], ["O", "4c", 0, 0.2507, 0.25], ["O", "8f", 0, 0.0459, 0.6186], ["O", "8f", 0, 0.3076, 0.5751]], "relaxed_in": "r²SCAN", "starting_structure": "a calculated one from the Materials Project"}, "values": {"has_imaginary_modes": true, "most_imaginary_frequency_cm-1": -22, "most_imaginary_at": "q = (1/2, 1/2, 0)", "highest_frequency_cm-1": 871, "optical_frequencies_at_gamma_cm-1": [85, 128, 138, 139, 149, 164, 172, 173, 192, 205, 208, 211, 216, 250, 261, 262, 279, 291, 292, 299, 302, 360, 369, 375, 396, 397, 403, 437, 446, 453, 467, 499, 520, 521, 540, 550, 583, 650, 665, 683, 733, 748, 762, 828, 841], "highest_longitudinal_frequency_at_gamma_cm-1": 867, "frequencies_at_zone_boundary_cm-1": {"q = (1/2, 1/2, 0)": [-22, 95, 114, 117, 126, 130, 147, 147, 198, 198, 206, 213, 246, 256, 271, 272, 279, 289, 291, 323, 329, 334, 343, 355, 362, 372, 372, 374, 403, 412, 416, 429, 446, 462, 474, 478, 498, 538, 610, 629, 660, 689, 718, 723, 746, 797, 797, 837], "q = (1/2, 1/2, 1/2)": [45, 45, 109, 109, 135, 135, 158, 158, 194, 194, 206, 206, 258, 258, 279, 279, 291, 291, 304, 304, 326, 326, 343, 343, 367, 367, 374, 374, 408, 408, 432, 432, 441, 441, 473, 473, 523, 523, 617, 617, 677, 677, 722, 722, 761, 761, 826, 826], "q = (0, 0, 1/2)": [60, 60, 76, 76, 114, 114, 155, 155, 182, 182, 185, 185, 199, 199, 236, 236, 260, 260, 283, 283, 284, 284, 305, 305, 380, 380, 397, 397, 399, 399, 460, 460, 481, 481, 526, 526, 530, 530, 575, 575, 666, 666, 742, 742, 776, 776, 836, 836], "q = (1, 0, 0) ≡ (0, 1, 0)": [81, 98, 117, 128, 136, 136, 140, 164, 169, 175, 181, 194, 203, 203, 203, 207, 247, 259, 259, 267, 268, 279, 295, 326, 351, 362, 369, 403, 415, 418, 427, 443, 497, 514, 520, 530, 540, 548, 556, 600, 648, 654, 682, 733, 748, 789, 838, 871], "q = (1, 0, 1/2) ≡ (0, 1, 1/2)": [95, 95, 107, 107, 146, 146, 168, 168, 171, 171, 189, 189, 189, 189, 227, 227, 228, 228, 270, 270, 287, 287, 304, 304, 354, 354, 388, 388, 407, 407, 440, 440, 505, 505, 529, 529, 537, 537, 572, 572, 665, 665, 717, 717, 742, 742, 863, 863]}, "dispersion_cm-1": {"(ζ, 0, 0)": {"ζ = 0": [0, 0, 0, 85, 128, 138, 139, 149, 164, 172, 173, 192, 205, 211, 211, 216, 250, 261, 262, 279, 292, 299, 302, 316, 360, 369, 375, 396, 397, 403, 437, 446, 453, 467, 499, 520, 540, 550, 583, 650, 665, 676, 733, 748, 762, 804, 828, 841], "ζ = 1/2*": [-39, 108, 114, 118, 125, 145, 145, 171, 179, 185, 189, 207, 245, 253, 272, 276, 294, 300, 301, 320, 331, 333, 339, 341, 347, 370, 377, 384, 408, 414, 418, 425, 450, 451, 473, 486, 495, 540, 614, 628, 662, 689, 715, 722, 741, 798, 798, 837], "ζ = 7/12*": [-58, 111, 118, 118, 119, 141, 155, 186, 189, 190, 192, 204, 247, 258, 262, 284, 286, 296, 297, 302, 322, 326, 335, 347, 358, 373, 383, 384, 410, 415, 415, 422, 440, 451, 476, 496, 497, 539, 606, 626, 656, 692, 708, 720, 738, 795, 807, 843], "ζ = 1": [81, 98, 117, 128, 136, 136, 140, 164, 169, 175, 181, 194, 203, 203, 203, 207, 247, 259, 259, 267, 268, 279, 295, 326, 351, 362, 369, 403, 415, 418, 427, 443, 497, 514, 520, 530, 540, 548, 556, 600, 648, 654, 682, 733, 748, 789, 838, 871]}, "(0, ζ, 0)": {"ζ = 0": [0, 0, 0, 85, 128, 138, 139, 149, 164, 172, 173, 192, 205, 208, 211, 216, 250, 261, 262, 279, 291, 292, 302, 319, 360, 369, 375, 396, 397, 403, 446, 452, 467, 499, 520, 521, 540, 550, 577, 600, 650, 665, 683, 733, 748, 828, 841, 867], "ζ = 1/2*": [53, 55, 117, 130, 131, 133, 136, 149, 155, 163, 187, 192, 197, 204, 207, 219, 250, 259, 265, 272, 279, 294, 299, 301, 347, 378, 382, 391, 393, 418, 443, 449, 479, 501, 519, 532, 541, 548, 571, 596, 649, 659, 683, 733, 749, 816, 833, 869], "ζ = 1": [81, 98, 117, 128, 136, 136, 140, 164, 169, 175, 181, 194, 203, 203, 203, 207, 247, 259, 259, 267, 268, 279, 295, 326, 351, 362, 369, 403, 415, 418, 427, 443, 497, 514, 520, 530, 540, 548, 556, 600, 648, 654, 682, 733, 748, 789, 838, 871]}, "(0, 0, ζ)": {"ζ = 0": [0, 0, 0, 107, 128, 138, 139, 149, 172, 173, 192, 205, 208, 211, 216, 246, 250, 261, 262, 291, 292, 299, 302, 302, 369, 375, 393, 396, 403, 437, 446, 453, 467, 492, 520, 521, 540, 550, 552, 583, 650, 683, 733, 748, 762, 793, 828, 841], "ζ = 1/4*": [31, 39, 56, 93, 108, 139, 152, 158, 164, 172, 194, 198, 203, 205, 224, 249, 251, 255, 273, 289, 289, 293, 300, 306, 373, 380, 391, 396, 401, 419, 453, 465, 466, 490, 521, 524, 537, 537, 564, 581, 654, 678, 736, 747, 766, 787, 831, 840], "ζ = 1/2": [60, 60, 76, 76, 114, 114, 155, 155, 182, 182, 185, 185, 199, 199, 236, 236, 260, 260, 283, 283, 284, 284, 305, 305, 380, 380, 397, 397, 399, 399, 460, 460, 481, 481, 526, 526, 530, 530, 575, 575, 666, 666, 742, 742, 776, 776, 836, 836]}}, "density_of_states": {"bin_width_cm-1": 50, "percent_of_modes": [1, 4, 9, 9, 8, 10, 10, 10, 8, 5, 6, 1, 3, 4, 5, 3, 4, 1], "percent_imaginary": 0.4}, "mean_frequency_cm-1": null, "zero_point_energy_meV_per_atom": null, "vibrational_entropy_J_per_K_mol_atoms": null, "isochoric_heat_capacity_J_per_K_mol_atoms": null}, "ground_state": {"method": "r²SCAN", "program": "our DFT code", "energy_above_hull_meV_per_atom": 43, "magnetic_order": "none"}, "notes_on_the_results": {"notes": ["There are imaginary modes at 1 of the 6 wavevectors that were calculated. The lowest calculated mode is 22i cm⁻¹ at q = (1/2, 1/2, 0). It has 67% of its kinetic energy on Ga and 30% on O. O moves furthest. So the crystal would probably distort at 0 K, unless zero-point motion prevents it. Heat can make such a structure stable, which harmonic phonons can't show. The interpolation between the waves goes down to 57i cm⁻¹, which may be its own error.", "The sums over the modes don't count as values, since they need every mode to be real. With every imaginary mode, which is 0.4% of all, taken as a real one of the same size, the sums over the zone give a mean frequency of 383 cm⁻¹, a zero-point energy of 71.2 meV per atom, and at 298 K an entropy of 18.1 and a heat capacity of 18.5 J/(K·mol of atoms).", "The dispersion's lines are in the reciprocal axes of the conventional cell, and run from Γ up to the wave that doubles the primitive cell. A point with * is interpolated, which is least sure for the lowest branches, and can make a real mode imaginary. At ζ = 0 the longitudinal modes have their shift for that direction. On a superlattice under 10 Å across, a low mode with * can be off by half or more, as one was in our test of HfVGe. A mode with * that lies below the lowest calculated one may be the interpolation's own error. Here the interpolation may well make the lowest modes too soft."]}, "run_times": {"this_property": ["Our DFT code, r²SCAN single point, 17 runs (16 atoms, 96 k-points): 13 to 26 s each on 4 vCPUs (AMD EPYC), summing to 6.2 min.", "Our DFT code, r²SCAN single point, 49 runs (32 atoms, 48 k-points): 16 to 25 s each on 16 vCPUs (AMD EPYC), summing to 16 min.", "Our DFT code, r²SCAN DFPT permittivity and Born charges with their ground state (16 atoms, 80 k-points, further k-points of its own for the field's response): 12 s on 16 vCPUs (AMD EPYC).", "phonopy, phonon spectrum and thermal properties from given force constants (16 atoms): 5 s on 4 vCPUs (AMD EPYC).", "phonopy, phonon density of states from given force constants (16 atoms): 3 s on 4 vCPUs (AMD EPYC).", "phonopy, phonon dispersion from given force constants (16 atoms): 2 s on 4 vCPUs (AMD EPYC).", "Together these used 4.7 vCPU-hours."]}}